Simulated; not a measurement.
{"formula": "BaLa2PtO5", "space_group": "P4/mbm", "property": "band gap", "method": {"name": "HSE06, without phonons or spin–orbit coupling, but for the values that name the coupling", "program": "dft", "known_error": "We have no test on such crystals, and in our tests on nine compounds of Pd, Pt or Ir without moments, none an oxide, fluoride or chloride, HSE06 missed the measured gap by 0.3 eV on average, either way."}, "notes": ["If this gap lies between the filled and the empty d levels of Pt, excitations within that shell can absorb light far below it.", "The change that spin–orbit coupling makes to the gap is from HSE06 made self-consistent with it."], "values": {"band_gap_eV": 3.66, "gap_type": "indirect", "valence_top_at": "Z", "conduction_bottom_at": "M", "least_direct_gap_eV": 3.97, "least_direct_gap_at": "M", "band_gap_with_spin_orbit_eV": 3.51, "least_direct_gap_with_spin_orbit_eV": 3.7}, "structure": {"cell": {"a": 6.908, "c": 5.945}, "sites": [["Ba", "2a", 0, 0, 0], ["La", "4h", 0.1753, 0.6753, 0.5], ["Pt", "2d", 0, 0.5, 0], ["O", "2b", 0, 0, 0.5], ["O", "8k", 0.3586, 0.8586, 0.2465]], "relaxed_in": "r²SCAN", "starting_structure": "a measured one from the Crystallography Open Database"}, "ground_state": {"method": "r²SCAN", "program": "dft", "energy_above_hull_meV_per_atom": 0, "band_gap_eV": 2.71, "band_gap_with_spin_orbit_eV": 2.57, "magnetic_order": "none"}, "run_times": {"this_property": ["HSE06 single point with band energies, 2 runs (18 atoms): 42 s (3×3×3 k-mesh, bands at 2 k-points) and 2.1 min (36 k-points, bands at 4 k-points) on 16 vCPUs (AMD EPYC).", "HSE06+SOC single point with band energies (18 atoms, 3×3×3 k-mesh, bands at 2 k-points): 2.6 min on 32 vCPUs (AMD EPYC).", "Together these used 2.1 vCPU-hours."]}}